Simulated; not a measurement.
{"formula": "Cu2ZnSnS4", "space_group": "P-42c", "property": "spin–orbit splittings at the band edges", "method": {"name": "r²SCAN with spin–orbit coupling", "program": "dft", "known_error": "In our tests on 11 semiconductors with no atom heavier than tellurium, r²SCAN's split-off energies were typically 5% under the measured ones (in Carrier and Wei, arXiv:cond-mat/0403409), while its gaps are usually too narrow, and its spin splittings have had only one test against measurement (Sakano et al., arXiv:1205.3005)."}, "notes": ["The bands, and so the gap, were made self-consistent with spin–orbit coupling, with no atom moved.", "The remaining notes are on the crystal's structure and ground state.", "r²SCAN puts Cu's and Ag's filled d levels too high, so such a compound's gap is typically 0.6 to 1.1 eV too narrow, and can close."], "caution": "Some of these results are doubtful; see the notes after them.", "structure": {"cell": {"a": 5.414, "c": 10.822}, "sites": [["Cu", "2b", 0.5, 0, 0.25], ["Cu", "2e", 0, 0, 0], ["Zn", "2f", 0.5, 0.5, 0], ["Sn", "2d", 0, 0.5, 0.25], ["S", "8n", 0.235, 0.2571, 0.6209]], "relaxed_in": "r²SCAN", "starting_structure": "a calculated one from the Open Quantum Materials Database"}, "values": {"r²SCAN_gap_without_the_coupling_eV": 0.45, "r²SCAN_gap_with_the_coupling_eV": 0.45, "valence_top_at": "Γ", "conduction_bottom_at": "Γ", "valence_spin_splitting_meV": 0, "valence_spin_splitting_coefficient_α_eV_Å": 0.05, "conduction_spin_splitting_meV": 0, "conduction_spin_splitting_coefficient_α_eV_Å": 0.08}, "ground_state": {"method": "r²SCAN", "program": "dft", "energy_above_hull_meV_per_atom": 3, "magnetic_order": "none"}, "notes_on_the_results": {"notes": ["r²SCAN's gap with the coupling, 0.45 eV, is well under HSE06's with spin–orbit coupling, 1.28, which can make the spin splittings many times too large.", "Without the coupling, the valence edge at Γ has three levels within 75 meV. With it, the second pair of levels there lies 76 meV lower than the first, and the third 98 meV lower. The closest fit to one threefold level has a split-off energy of 47 meV, with the reverse of the coupling's sign in p orbitals. That doesn't count as a value, since unrelated levels can fit so small an energy by chance.", "Without the coupling, the conduction edge isn't a threefold level that lies clear of the other bands, so it gets no split-off energy.", "Spins at the valence edge: the band's two branches lie within 1 meV of each other. Near Γ they part by 2αk, with a linear coefficient α of 0.05 eV Å across [0 0 1] and next to nothing along it. The spins turn the opposite way to k as k goes round the point, in Dresselhaus's pattern. Their component along any one axis makes up at most 50% of their squared length, with each direction of k weighted by its splitting squared. Rashba's pattern makes up 0% of the spins' squared length, with the same weights.", "Spins at the conduction edge: the band's two branches lie within 1 meV of each other. Near Γ they part by 2αk, with a linear coefficient α of 0.08 eV Å across [0 0 1] and next to nothing along it. The spins turn the opposite way to k as k goes round the point, in Dresselhaus's pattern. Their component along any one axis makes up at most 50% of their squared length, with each direction of k weighted by its splitting squared. Rashba's pattern makes up 0% of the spins' squared length, with the same weights."]}, "run_times": {"this_property": ["r²SCAN+SOC single point with band energies (16 atoms, 75 k-points, with a search for the band edges over many further k-points): 73 s on 16 vCPUs (AMD EPYC)."]}}